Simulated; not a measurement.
{"formula": "Tl2PbZnBr6", "space_group": "P1", "property": "Bader charges", "method": {"name": "r²SCAN+rVV10, with Bader's analysis of the density", "program": "our DFT code", "known_error": "In our tests on over 100 crystals, our DFT code's and VASP's mean charges of an element differed by 0.01 e in the median, and by about 0.3 e at most, in perchlorates, where our DFT code's match a calculation with all the electrons."}, "notes": ["A Bader charge is not an oxidation state: in a salt it's usually smaller, and in an alloy it also counts how the atoms share the space.", "Our own script averages the atoms' charges, and gives any maximum of the density on a bond between two like atoms of a non-metal or metalloid to those atoms.", "The values leave out spin–orbit coupling.", "The remaining notes are on the crystal's structure and ground state.", "Without spin–orbit coupling, the gap in r²SCAN+rVV10 of a halide of Tl or Pb is typically about 10% too narrow.", "With spin–orbit coupling a gap in r²SCAN+rVV10 is usually too narrow, so it needn't be nearer the real one than the gap without."], "caution": "The crystal's structure or ground state is in some doubt; see the notes after the results.", "structure": {"cell": {"a": 6.843, "b": 7.758, "c": 8.189, "alpha": 106.3, "beta": 101.97, "gamma": 116.72}, "sites": [["Tl", "1a", 0, 0, 0], ["Tl", "1a", 0.1788, 0.4967, 0.6367], ["Pb", "1a", 0.6266, 0.7897, 0.3635], ["Zn", "1a", 0.6699, 0.2553, 0.9937], ["Br", "1a", 0.0583, 0.4882, 0.2323], ["Br", "1a", 0.1049, 1.0394, 0.4188], ["Br", "1a", 0.458, 0.9469, 0.0485], ["Br", "1a", 0.4658, 0.4356, 0.9831], ["Br", "1a", 0.7005, 0.5842, 0.5803], ["Br", "1a", 0.7279, 0.1508, 0.7096]], "relaxed_in": "r²SCAN+rVV10", "starting_structure": "a calculated one from the Alexandria database"}, "values": {"mean_charges_e": {"Tl": 0.71, "Pb": 1.17, "Zn": 1.02, "Br": -0.6}, "mean_basin_volumes_Å3": {"Tl": 33.3, "Pb": 26.4, "Zn": 13.3, "Br": 39.0}}, "ground_state": {"method": "r²SCAN+rVV10", "program": "our DFT code", "energy_above_hull_meV_per_atom": 58, "magnetic_order": "none"}, "notes_on_the_results": {"notes": ["The remaining notes are on the crystal's structure and ground state.", "The crystal's relaxation moved far from the starting structure."]}, "run_times": {"this_property": ["Our DFT code, r²SCAN+rVV10 single point with Bader charges (10 atoms, 140 k-points): 32 s on 16 vCPUs (Intel Xeon)."]}}